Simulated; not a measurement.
{"formula": "CuInV4S8", "space_group": "I-4m2", "property": "effective masses", "method": {"name": "r²SCAN without spin–orbit coupling or phonons, as the bare bands' conductivity masses, averaged over each edge's carriers at 300 K", "program": "The DFT code and BoltzTraP2 26.3.1"}, "notes": ["A carrier's mass is the harmonic mean over directions.", "The distance to the next band is the least at one k-point, among the states within 0.1 eV of the edge.", "Spin–orbit coupling on its heavy atoms can change the masses markedly.", "Spin–orbit coupling splits a degenerate valence top, and can make the holes' density-of-states mass lighter.", "The moments are held in their order, which a real crystal may have lost at 300 K. Another order, even of nearly the same energy, can halve or double a heavy mass.", "The remaining notes are on the crystal's structure and ground state.", "r²SCAN can choose the wrong magnetic order, or give one to a crystal that really has none."], "caution": "Some of these results are doubtful; see the notes after them.", "structure": {"cell": {"a": 7.218, "c": 9.885}, "sites": [["Cu", "2a", 0, 0, 0], ["In", "2c", 0, 0.5, 0.25], ["V", "8i", 0.2622, 0, 0.3557], ["S", "8i", 0.2189, 0, 0.6123], ["S", "8i", 0.2668, 0, 0.1215]], "relaxed_in": "r²SCAN", "starting_structure": "a calculated one, made by putting other elements into a structure from the Materials Project or the Crystallography Open Database and relaxing it with the learned potential PET-OMat"}, "values": {"electron_mass_mₑ": 4.0, "electron_masses_by_direction_mₑ": {"in the ab plane": 4.4, "along c": 3.3}, "electron_density_of_states_mass_mₑ": 4.4, "effective_density_of_conduction_states_at_300_K_per_cm3": 2.4e+20, "distance_to_the_next_conduction_band_of_its_spin_eV": 0.02, "hole_mass_mₑ": 6.2, "hole_masses_by_direction_mₑ": {"in the ab plane": 4.3, "along c": 37}, "hole_density_of_states_mass_mₑ": 7.9, "effective_density_of_valence_states_at_300_K_per_cm3": 5.6e+20, "distance_to_the_next_valence_band_of_its_spin_eV": 0.0}, "ground_state": {"method": "r²SCAN", "program": "dft", "energy_above_hull_meV_per_atom": 0, "magnetic_order": "antiferromagnetic", "kind_of_order_is_decided_in_this_method": false}, "notes_on_the_results": {"notes": ["Two bands of one spin meet at the valence top, to within 5 meV.", "The gap of these bands, 0.56 eV, is well under HSE06's, 1.60, but HSE06 can overstate the gaps of such compounds, so either may be the nearer.", "The real crystal may be a metal, without these band edges.", "The magnetic cell is twice as large as the crystal's primitive cell. That folds the bands, so the next band can be the same one, brought from another wavevector.", "The remaining notes are on the crystal's structure and ground state.", "The crystal's relaxation began in space group F-43m with 14 atoms in the primitive cell, and didn't keep that symmetry.", "The magnetic order is undecided, since the states that were compared may fill their orbitals differently.", "Against the structure on which the magnetic orders were first compared, the lowest one's relaxation strains the crystal by up to 1.9% and shifts atoms by up to 0.11 Å.", "Without a U, the gap in r²SCAN of a compound with moments on an open d shell can be several times too narrow."], "on_the_method": {"known_error": "We have no test on magnets or on bands as narrow as its electrons' and holes', whose masses depend strongly on the functional, and whose real carriers often hop as small polarons."}}, "run_times": {"this_property": ["r²SCAN single point with band energies, 5 runs (28 atoms, 72 k-points, spin-polarised): from 24 s (bands at 18 k-points) to 6.3 min (bands at 320 k-points) on 16 vCPUs (AMD EPYC), summing to 15 min.", "BoltzTraP2, band interpolation and Boltzmann transport (28 atoms, 22 bands, 133 irreducible k-points): 5 s on 4 vCPUs (Intel Xeon).", "Together these used 4.0 vCPU-hours."]}}